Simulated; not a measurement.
{"formula": "SrTiF6", "space_group": "Fm-3m", "property": "elastic stiffness", "method": {"name": "r²SCAN, from the stresses under strains of about 1% with the atoms relaxed, at 0 K", "program": "dft", "known_error": "In our tests of r²SCAN on semiconductors and insulators without moments, the bulk modulus was typically 6% from the measured one (167 crystals), and the shear modulus 4%, mostly too high (57)."}, "notes": ["The constants are the independent ones, in Voigt's notation.", "The first three moduli are a polycrystal's, as Hill's means of Reuss's and Voigt's bounds, and they give the sound speeds and the Debye temperature. The hydrostatic bulk modulus is a single crystal's, in the limit of zero pressure. The minimum conductivity is Cahill's estimate of what vibrations alone would carry in the same solid fully disordered, at high temperature, and isn't the crystal's.", "An elastically stable crystal can still have unstable vibrations.", "The remaining notes are on the crystal's structure and ground state.", "The gap of a halide in r²SCAN is typically 25 to 35% too narrow, by our tests."], "caution": "Some of these results are doubtful; see the notes after them.", "structure": {"cell": {"a": 8.571}, "sites": [["Sr", "4a", 0, 0, 0], ["Ti", "4b", 0.5, 0.5, 0.5], ["F", "24e", 0.2817, 0, 0]], "relaxed_in": "r²SCAN", "starting_structure": "a calculated one, made by putting other elements into a structure from the Materials Project or the Crystallography Open Database and relaxing it with the learned potential PET-OMat"}, "values": {"bulk_modulus_GPa": 53.5, "shear_modulus_GPa": 19.8, "young_modulus_GPa": 52.9, "poisson_ratio": 0.34, "elastically_stable": true, "elastic_constants_GPa": {"C11": 142, "C12": 9.5, "C44": 6.1}, "density_g_per_cm3": 2.63, "hydrostatic_bulk_modulus_GPa": 53.5, "bulk_modulus_bounds_GPa": [53.5, 53.5], "shear_modulus_bounds_GPa": [9.5, 30.1], "universal_anisotropy_index": 11, "bulk_over_shear_modulus": 2.7, "young_moduli_along_x_y_z_GPa": [140, 140, 140], "linear_compressibilities_along_x_y_z_per_TPa": [6.23, 6.23, 6.23], "longitudinal_sound_speed_km_per_s": 5.51, "transverse_sound_speed_km_per_s": 2.74, "mean_sound_speed_km_per_s": 3.08, "debye_temperature_K": 339, "minimum_lattice_thermal_conductivity_W_per_m_K": 0.84}, "ground_state": {"method": "r²SCAN", "program": "dft", "energy_above_hull_meV_per_atom": 14, "magnetic_order": "none"}, "notes_on_the_results": {"notes": ["The crystal is so anisotropic that its polycrystal's shear modulus, and what follows from that, is only a rough guide.", "The remaining notes are on the crystal's structure and ground state.", "The crystal lies 14 meV per atom above another structure of this formula, one built by analogy with a form of BaTiF₆, in space group R-3m."]}, "run_times": {"this_property": ["r²SCAN relaxation in a fixed cell for the elastic constants, 2 runs (8 atoms, 5×5×5 k-mesh): 13 s (3 steps) and 15 s (4 steps) on 4 vCPUs (AMD EPYC)."]}}